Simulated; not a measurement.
{"formula": "FeTe2", "space_group": "Pa-3", "property": "pair of antisites", "of": {"defect": "Fe and Te on each other's sites", "ends_as": "another defect, in which an exchanged atom lies far from the site that it was given", "charge": 0}, "method": {"name": "r²SCAN supercell, relaxed in a fixed cell", "program": "dft", "known_error": "It wasn't checked against measurement; in our tests larger cells changed it by up to 0.52 eV, and may change it by more where the two atoms aren't neighbours or leave their sites."}, "notes": ["Two nearby atoms of unlike elements, from among Fe and Te, were exchanged in an antiferromagnetic supercell of 48 atoms that repeats every 11.5 Å, and all atoms were relaxed in the fixed cell.", "The values leave out spin–orbit coupling.", "The remaining notes are on the crystal's structure and ground state.", "r²SCAN can give a metal moments that are too large, or that the real one lacks, and can choose the wrong order."], "caution": "The crystal's structure or ground state is in some doubt; see the notes after the results.", "structure": {"cell": {"a": 6.667}, "sites": [["Fe", "4a", 0, 0, 0], ["Te", "8c", 0.3775, 0.3775, 0.3775]], "relaxed_in": "r²SCAN", "starting_structure": "a calculated one from the Materials Project"}, "values": {"energy_to_exchange_two_nearby_atoms_eV": 3.32}, "ground_state": {"method": "r²SCAN", "program": "dft", "energy_above_hull_meV_per_atom": 47, "magnetic_order": "antiferromagnetic"}, "notes_on_the_results": {"notes": ["The cheapest pair that stays exchanged is Fe–Te (4.32 Å), whose exchange takes 3.32 eV.", "The exchanged Fe ends 1.9 Å from the site that it was given, so the energy is that of what the swap turns into, and not of a plain pair of antisites. The distances that shorten by 0.4 Å or more, to under 3.6 Å, are 1 Fe–Te from 3.76 to 2.53 Å, 1 Fe–Te from 4.07 to 2.61 Å, 1 Fe–Fe from 4.33 to 2.67 Å and 1 Fe–Te from 4.12 to 3.10 Å. One Fe atom moves by 1.9 Å.", "The exchanged atoms' moments: Fe +3.0 μB, against +3.2 on its own site. Each is counted in a sphere whose size follows the atom's shortest bond, so part of a change can come from that. It has a net moment of 1.16 μB.", "A learned potential (PET-OMat) gave DFT its first guesses. It also pushed the atoms around this pair to look for other minima, and the lowest that it reached in that way led DFT to the form that counts. Also relaxed: Fe–Te (4.32 Å) from its first guess, 0.09 eV higher; Fe–Te (4.28 Å), 0.22 eV higher; Fe–Te (4.36 Å), 0.43 eV higher. Part of that comparison is only on the relaxation's coarser k-points. Fe–Te (2.75 Å), Fe–Te (2.77 Å) and Fe–Te (2.79 Å) don't count, since on relaxing one of the two atoms goes back to its own site. But the exchange of Fe–Te (2.75 Å) then leaves another defect, with an atom of Fe 2.5 Å from the nearest Fe site. That takes only about 1.1 eV, on the relaxation's k-points and with no further check, so the crystal may disorder more easily than its swap suggests.", "The remaining notes are on the crystal's structure and ground state.", "Another structure of this formula, one from the Materials Project in space group Pnnm, lies 23 meV per atom below the crystal.", "In its magnetic order, a distortion strains the crystal by up to 0.4% and shifts atoms by up to 0.03 Å, which is averaged out in the structure that is given."]}, "run_times": {"this_property": ["The learned potential PET-OMat, relaxations of a supercell with an antisite pair, 2 runs (48 atoms, 3 defect positions): 32 to 78 s each on 16 vCPUs (AMD EPYC).", "r²SCAN relaxation in a fixed cell, 10 runs (48 atoms, 16 k-points, spin-polarised): from 4.5 min (6 steps) to 20 min (30 steps) on 16 vCPUs (AMD EPYC), summing to 1.7 h.", "r²SCAN single point, 11 runs (spin-polarised): from 39 s (12 atoms, 432 k-points) to 13 min (48 atoms, 108 k-points) on 16 vCPUs (AMD EPYC), summing to 54 min.", "r²SCAN single point (12 atoms, 64 k-points, spin-polarised): 35 s on 4 vCPUs (AMD EPYC).", "Together these used 42 vCPU-hours.", "Its runs, timed or not, include those on the perfect crystal."]}}